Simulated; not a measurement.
{"formula": "OsTc2O8", "space_group": "P-3m1", "property": "electric field gradients and quadrupole couplings", "method": {"name": "r²SCAN+rVV10", "program": "dft", "known_error": "These runs use's own PAW data, which differ from the ground state's."}, "notes": ["The gradients are for atoms at rest. Vzz is the tensor's principal value of largest size. A coupling is the size of eQVzz/h, for the isotope's tabulated quadrupole moment Q (Stone, IAEA, INDC(NDS)-0833, 2021). A site's number counts its element's sites in the structure's order.", "Spin–orbit coupling is left out, which can move the gradients at and beside Os. In our tests it moved some heavy elements' by next to nothing, and Bi's in Bi₂Se₃ by over half.", "We haven't compared a gradient at Os with measurement, so the known error doesn't cover it."], "caution": "The crystal's structure or ground state is in some doubt; see the notes after the results.", "values": {"sites": {"Os": {"Vzz_1e21_V_per_m2": -3.52, "asymmetry": 0.0, "Vzz_axis": "along c", "isotope": "189Os", "quadrupole_coupling_size_MHz": 73.2, "highest_NQR_line_MHz": 36.6}, "Tc": {"Vzz_1e21_V_per_m2": 3.29, "asymmetry": 0.0, "isotope": "99Tc", "quadrupole_coupling_size_MHz": 10.3, "highest_NQR_line_MHz": 1.71}, "O1": {"Vzz_1e21_V_per_m2": 4.48, "asymmetry": 0.0, "isotope": "17O", "quadrupole_coupling_size_MHz": 2.77, "highest_NQR_line_MHz": 0.832}, "O2": {"Vzz_1e21_V_per_m2": 6.59, "asymmetry": 0.36, "isotope": "17O", "quadrupole_coupling_size_MHz": 4.08, "highest_NQR_line_MHz": 1.19}}}, "structure": {"cell": {"a": 5.671, "c": 5.562}, "sites": [["Os", "1a", 0, 0, 0], ["Tc", "2d", "1/3", "2/3", 0.299], ["O", "2d", "1/3", "2/3", 0.6053], ["O", "6i", 0.1639, 0.8361, 0.1976]], "relaxed_in": "r²SCAN+rVV10", "starting_structure": "a calculated one from the Alexandria database"}, "ground_state": {"method": "r²SCAN+rVV10", "program": "dft", "energy_above_hull_meV_per_atom": 92, "magnetic_order": "none"}, "notes_on_the_results": {"notes": ["By Löwdin's projections in the DFT code, Os's d orbitals hold 6.09 electrons, and dxy + dx²−y² − (dxz + dyz)/2 − dz² is −0.13, with z along the axis of Vzz. These counts move charge from anions to cations, so they compare only between sites with like neighbours, and to about 0.03 electron. A positive imbalance makes Vzz more positive, but uneven p orbitals, which aren't counted, often outweigh it.", "The remaining notes are on the crystal's structure and ground state.", "In r²SCAN+rVV10, a gap as narrow as this crystal's is often half the real one, or less."]}, "run_times": {"this_property": ["r²SCAN+rVV10 single point with electric field gradients (11 atoms, 336 k-points): 20 s on 4 vCPUs (Intel Xeon).", "r²SCAN+rVV10 single point (11 atoms, 336 k-points): 16 s on 4 vCPUs (Intel Xeon).", "Together these used 2.4 vCPU-minutes."]}}